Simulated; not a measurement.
{"formula": "Zn3P2", "space_group": "P4_2/nmc", "property": "a calculation that gave no result", "of": "a U for most anions' p and metals' d shells, and the gap", "method": {"name": "ACBN0, starting from the crystal as relaxed in r²SCAN", "program": "Octopus 16.4", "in_general": "ACBN0 gives most anions' p shells and most metals' filled or filling d shells a U, from their Hartree–Fock energy, self-consistently in PBEsol without spin–orbit coupling. Its orbitals aren't orthogonalised, which can change gaps by 1 eV. A magnet starts from its ground state's order, and its orbitals' states aren't searched. On 67 crystals, four magnetic, our tests missed measured gaps by 0.5 eV on average, and by up to 2.4. Our own scripts read the gaps from them."}, "notes": ["Its times may leave out other runs that it had begun."], "structure": {"origin_choice": 2, "cell": {"a": 8.03, "c": 11.336}, "sites": [["Zn", "8g", 0.25, 0.0335, 0.1354], ["Zn", "8g", 0.25, 0.5029, 0.3972], ["Zn", "8g", 0.25, 0.5336, 0.8568], ["P", "4c", 0.75, 0.25, 0.0029], ["P", "4d", 0.25, 0.25, 0.4957], ["P", "8f", 0.0038, 0.9962, 0.25]], "relaxed_in": "r²SCAN", "starting_structure": "a measured one from the Crystallography Open Database"}, "notes_on_the_results": {"notes": ["The calculation was stopped at our limit on time or memory, which doesn't show that ACBN0 fails here."]}, "run_times": {"this_calculation": ["Octopus, PBEsol ACBN0 self-consistent DFT+U ground state, unfinished (40 atoms, 2×2×2 k-mesh, 48×48×68 real-space grid): 5.8 h on 32 vCPUs (Intel Xeon)."]}}